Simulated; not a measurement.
{"formula": "Cu13TiSb3S16", "space_group": "P-43n", "property": "effective masses", "method": {"name": "r²SCAN without spin–orbit coupling or phonons, as the bare bands' conductivity masses, averaged over each edge's carriers at 300 K", "program": "The DFT code and BoltzTraP2 26.3.1"}, "notes": ["The distance to the next band is the least at one k-point, among the states within 0.1 eV of the edge.", "A density-of-states mass gives the effective density of states at 300 K, and can lie under the conductivity mass where a band isn't parabolic.", "Spin–orbit coupling on its heavy atoms can change the masses markedly.", "Spin–orbit coupling splits a degenerate valence top, and in our tests on nine cubic crystals made the holes' density-of-states mass 1.8 times lighter.", "The remaining notes are on the crystal's structure and ground state.", "r²SCAN puts Cu's and Ag's filled d levels too high, so such a compound's gap is typically 0.6 to 1.1 eV too narrow, and can close."], "caution": "Some of these results are doubtful; see the notes after them.", "structure": {"cell": {"a": 10.743}, "sites": [["Cu", "6c", 0.25, 0.5, 0], ["Cu", "8e", 0.2503, 0.2503, 0.2503], ["Cu", "12f", 0.2546, 0, 0], ["Ti", "2a", 0, 0, 0], ["Sb", "6d", 0.25, 0, 0.5], ["S", "8e", 0.1229, 0.1229, 0.1229], ["S", "24i", 0.1207, 0.1324, 0.6299]], "relaxed_in": "r²SCAN", "starting_structure": "a calculated one from the Open Quantum Materials Database"}, "values": {"electron_mass_mₑ": 0.1, "electron_density_of_states_mass_mₑ": 0.077, "effective_density_of_conduction_states_at_300_K_per_cm3": 5.4e+17, "conduction_bottom_at": "Γ", "distance_to_the_next_conduction_band_eV": 0.23, "hole_mass_mₑ": 0.83, "hole_density_of_states_mass_mₑ": 4.0, "effective_density_of_valence_states_at_300_K_per_cm3": 2e+20, "valence_top_at": "Γ", "distance_to_the_next_valence_band_eV": 0.0}, "ground_state": {"method": "r²SCAN", "program": "dft", "energy_above_hull_meV_per_atom": 8, "magnetic_order": "none"}, "notes_on_the_results": {"notes": ["Three bands meet at the valence top, to within 5 meV.", "The gap of these bands, 0.13 eV, is well under HSE06's, 0.90, so a light band's mass is probably too light.", "The remaining notes are on the crystal's structure and ground state.", "The ground state's band edges weren't searched for again with spin–orbit coupling, so its gap with that may be too wide."], "on_the_method": {"known_error": "These bands' gap is far from HSE06's, which our tests don't cover, and a light band's mass can then be off by a factor of two or more."}}, "run_times": {"this_property": ["r²SCAN single point with band energies, 9 runs (66 atoms, 3×3×3 k-mesh): from 20 s (bands at 8 k-points) to 14 min (bands at 160 k-points) on 16 vCPUs, summing to 67 min.", "BoltzTraP2, band interpolation and Boltzmann transport (66 atoms, 22 bands, 391 irreducible k-points): 9 s on 4 vCPUs (AMD EPYC).", "Together these used 18 vCPU-hours."]}}